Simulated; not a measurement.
{"formula": "TiFeRhAl", "space_group": "F-43m", "property": "piezoelectric response", "method": {"name": "r²SCAN, from the Berry phases and stresses of strained cells, the Born charges and the vibrations at Γ, at 0 K", "program": "dft", "known_error": "In our tests of r²SCAN on three crystals like wurtzite, d₃₃ was 2 to 20% from the measured one, and a soft crystal's coefficients, or those whose electrons' and atoms' parts largely cancel, can be much further off."}, "notes": ["The coefficients are the independent ones of one domain, in Voigt's notation, with x along a and y in the plane of a and b. e is for a held strain, and d for a free crystal. Both change sign in the inverted crystal.", "The remaining notes are on the crystal's structure and ground state.", "In an intermetallic compound, boride, carbide or silicide of a transition metal, the gap in r²SCAN can be too wide as well as too narrow."], "values": {"largest_longitudinal_e_C_per_m2": 0.88, "largest_longitudinal_d_pC_per_N": 3.3, "largest_shear_d_pC_per_N": 5.7, "size_of_hydrostatic_d_pC_per_N": 0.0, "largest_longitudinal_g_mV_m_per_N": 6.8, "largest_thickness_coupling_k2_percent": 0.4, "largest_shear_thickness_coupling_k2_percent": 0.9, "largest_clamped_film_e31f_C_per_m2": 0.82, "largest_harvesting_figure_GPa": 1.4, "e_C_per_m2": {"e14": -0.76}, "d_pC_per_N": {"d14": -5.7}, "elastic_constants_GPa": {"C11": 395, "C12": 121, "C44": 133}}, "structure": {"cell": {"a": 5.924}, "sites": [["Ti", "4a", 0, 0, 0], ["Fe", "4c", 0.25, 0.25, 0.25], ["Rh", "4d", 0.75, 0.75, 0.75], ["Al", "4b", 0.5, 0.5, 0.5]], "relaxed_in": "r²SCAN", "starting_structure": "a calculated one from the Open Quantum Materials Database"}, "ground_state": {"method": "r²SCAN", "program": "dft", "energy_above_hull_meV_per_atom": 0, "magnetic_order": "none"}, "notes_on_the_results": {"notes": ["The longitudinal e is largest in size along [111], at −0.88 C/m². Of that, −0.28 comes from the electrons with the atoms held, and −0.60 from the atoms' shifts, to which the vibration at 273 cm⁻¹ (61% Ti and 36% Fe, by kinetic energy) gives −0.83.", "A plate's most nearly longitudinal thickness vibration has a coupling k² of up to 0.4%, with the plate's normal along [111]. Along it, the static permittivity with the cell held is 54.0, and the stiffness against stretching is 391 GPa. A shear thickness vibration's k² is up to 0.9%, with the normal along [110]. Its motion is along (x, y, z) = (0.00, 0.00, 1.00), with an e of 0.76 C/m² in size and a stiffness at zero field of 133 GPa. The static permittivity along that normal is 54.0.", "In a film that its substrate holds in the plane, the transverse coefficient e₃₁,f, which is the charge on its faces for a stretch in the plane, is up to 0.82 C/m² in size, with the film's normal along (x, y, z) = (0.40, 0.40, 0.83). With that normal, e₃₁,f is +0.82 C/m² for a stretch along (x, y, z) = (0.71, −0.71, 0.00), against +0.15 for one across that. Of the +0.82, +0.26 comes from the electrons with the atoms held, and +0.56 from the atoms' shifts, to which the vibration at 273 cm⁻¹ (61% Ti and 36% Fe, by kinetic energy) gives +0.78. The harvesting figure e₃₁,f²/ε is up to 1.4 GPa, with the normal along (x, y, z) = (0.40, 0.40, 0.83), where the film's relative permittivity is 54.2.", "In size, the largest longitudinal d is 3.3 pC/N, along [111]. The largest voltage coefficient g of a plate with electrodes on its faces, which is d over the free crystal's permittivity, both along its normal, is 6.8 mV m/N, along [111]. The largest shear coefficient of any cut is 5.7 pC/N in size, with the field along [001], and the shear in the plane normal to the field. The crystal isn't polar, so an equal pressure on all sides gives no polarisation."]}, "run_times": {"this_property": ["r²SCAN DFPT Γ-point phonons, permittivity and Born charges with their ground state (4 atoms, 9×9×9 k-mesh, 14×14×14 k-mesh for the density and further k-points of its own for the field's response): 73 s on 4 vCPUs (AMD EPYC).", "r²SCAN single point with Berry-phase polarisation, 3 runs (4 atoms, 11×11×11 k-mesh): 8 to 17 s each on 4 vCPUs (AMD EPYC), summing to 41 s.", "Together these used 7.6 vCPU-minutes."]}}